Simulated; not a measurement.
{"formula": "C8H12CdCl2N6O6", "space_group": "P-1", "property": "electric field gradients and quadrupole couplings", "method": {"name": "r²SCAN+rVV10", "program": "dft", "known_error": "In our tests on 74 crystals, 83 quadrupole couplings of various elements lay typically 10% from the measured ones, and within 25% four times in five, though small ones can be far off."}, "notes": ["The gradients are for atoms at rest. Vzz is the tensor's principal value of largest size. A coupling is the size of eQVzz/h, for the isotope's tabulated quadrupole moment Q (Stone, IAEA, INDC(NDS)-0833, 2021). A site's number counts its element's sites in the structure's order.", "Our tests had no ²H, and no ¹⁴N in a molecule. Where water or a CH₃, NH₃ or NH₄ group turns, a measured coupling is an average, and can be far smaller.", "The remaining notes are on the crystal's structure and ground state.", "The gap in r²SCAN+rVV10 is typically 20 to 30% too narrow, by our tests."], "caution": "Some of these results are doubtful; see the notes after them.", "values": {"sites": {"Cd1": {"Vzz_1e21_V_per_m2": -7.33, "asymmetry": 0.11}, "Cd2": {"Vzz_1e21_V_per_m2": -3.33, "asymmetry": 0.94}, "C1": {"Vzz_1e21_V_per_m2": -3.01, "asymmetry": 0.49}, "C2": {"Vzz_1e21_V_per_m2": 3.84, "asymmetry": 0.38}, "C3": {"Vzz_1e21_V_per_m2": -1.56, "asymmetry": 0.19}, "C4": {"Vzz_1e21_V_per_m2": -2.31, "asymmetry": 0.83}, "C5": {"Vzz_1e21_V_per_m2": -3.62, "asymmetry": 0.89}, "C6": {"Vzz_1e21_V_per_m2": 1.89, "asymmetry": 1.0}, "C7": {"Vzz_1e21_V_per_m2": 1.11, "asymmetry": 0.67}, "C8": {"Vzz_1e21_V_per_m2": 4.19, "asymmetry": 0.85}, "O1": {"Vzz_1e21_V_per_m2": 21.2, "asymmetry": 0.92, "isotope": "17O", "quadrupole_coupling_size_MHz": 13.1, "highest_NQR_line_MHz": 3.52}, "O2": {"Vzz_1e21_V_per_m2": -21.2, "asymmetry": 0.95, "isotope": "17O", "quadrupole_coupling_size_MHz": 13.1, "highest_NQR_line_MHz": 3.49}, "O3": {"Vzz_1e21_V_per_m2": -12.6, "asymmetry": 0.36, "isotope": "17O", "quadrupole_coupling_size_MHz": 7.8, "highest_NQR_line_MHz": 2.28}, "O4": {"Vzz_1e21_V_per_m2": 22.2, "asymmetry": 0.45, "isotope": "17O", "quadrupole_coupling_size_MHz": 13.7, "highest_NQR_line_MHz": 3.96}, "O5": {"Vzz_1e21_V_per_m2": 12.5, "asymmetry": 0.25, "isotope": "17O", "quadrupole_coupling_size_MHz": 7.77, "highest_NQR_line_MHz": 2.3}, "O6": {"Vzz_1e21_V_per_m2": -12.7, "asymmetry": 0.9, "isotope": "17O", "quadrupole_coupling_size_MHz": 7.87, "highest_NQR_line_MHz": 2.11}, "N1": {"Vzz_1e21_V_per_m2": -5.11, "asymmetry": 0.73, "isotope": "14N", "quadrupole_coupling_size_MHz": 2.52, "highest_NQR_line_MHz": 2.35}, "N2": {"Vzz_1e21_V_per_m2": -5.88, "asymmetry": 0.03, "isotope": "14N", "quadrupole_coupling_size_MHz": 2.91, "highest_NQR_line_MHz": 2.2}, "N3": {"Vzz_1e21_V_per_m2": -7.62, "asymmetry": 0.41, "isotope": "14N", "quadrupole_coupling_size_MHz": 3.76, "highest_NQR_line_MHz": 3.21}, "N4": {"Vzz_1e21_V_per_m2": 4.03, "asymmetry": 0.99, "isotope": "14N", "quadrupole_coupling_size_MHz": 1.99, "highest_NQR_line_MHz": 1.98}, "N5": {"Vzz_1e21_V_per_m2": 0.71, "asymmetry": 0.16, "isotope": "14N", "quadrupole_coupling_size_MHz": 0.35, "highest_NQR_line_MHz": 0.277}, "N6": {"Vzz_1e21_V_per_m2": -7.94, "asymmetry": 0.33, "isotope": "14N", "quadrupole_coupling_size_MHz": 3.92, "highest_NQR_line_MHz": 3.26}, "H1": {"Vzz_1e21_V_per_m2": 2.76, "asymmetry": 0.09, "isotope": "2H", "quadrupole_coupling_size_MHz": 0.191, "highest_NQR_line_MHz": 0.147}, "H2": {"Vzz_1e21_V_per_m2": 2.67, "asymmetry": 0.08, "isotope": "2H", "quadrupole_coupling_size_MHz": 0.185, "highest_NQR_line_MHz": 0.142}, "H3": {"Vzz_1e21_V_per_m2": 2.65, "asymmetry": 0.06, "isotope": "2H", "quadrupole_coupling_size_MHz": 0.183, "highest_NQR_line_MHz": 0.14}, "H4": {"Vzz_1e21_V_per_m2": 2.79, "asymmetry": 0.05, "isotope": "2H", "quadrupole_coupling_size_MHz": 0.193, "highest_NQR_line_MHz": 0.147}, "H5": {"Vzz_1e21_V_per_m2": 2.23, "asymmetry": 0.23, "isotope": "2H", "quadrupole_coupling_size_MHz": 0.154, "highest_NQR_line_MHz": 0.124}, "H6": {"Vzz_1e21_V_per_m2": 2.67, "asymmetry": 0.05, "isotope": "2H", "quadrupole_coupling_size_MHz": 0.184, "highest_NQR_line_MHz": 0.14}, "H7": {"Vzz_1e21_V_per_m2": 3.5, "asymmetry": 0.15, "isotope": "2H", "quadrupole_coupling_size_MHz": 0.242, "highest_NQR_line_MHz": 0.19}, "H8": {"Vzz_1e21_V_per_m2": 4.23, "asymmetry": 0.08, "isotope": "2H", "quadrupole_coupling_size_MHz": 0.292, "highest_NQR_line_MHz": 0.225}, "H9": {"Vzz_1e21_V_per_m2": 3.45, "asymmetry": 0.19, "isotope": "2H", "quadrupole_coupling_size_MHz": 0.239, "highest_NQR_line_MHz": 0.19}, "H10": {"Vzz_1e21_V_per_m2": 2.64, "asymmetry": 0.05, "isotope": "2H", "quadrupole_coupling_size_MHz": 0.182, "highest_NQR_line_MHz": 0.139}, "H11": {"Vzz_1e21_V_per_m2": 2.25, "asymmetry": 0.18, "isotope": "2H", "quadrupole_coupling_size_MHz": 0.155, "highest_NQR_line_MHz": 0.124}, "H12": {"Vzz_1e21_V_per_m2": 3.02, "asymmetry": 0.15, "isotope": "2H", "quadrupole_coupling_size_MHz": 0.209, "highest_NQR_line_MHz": 0.164}, "Cl1": {"Vzz_1e21_V_per_m2": -6.9, "asymmetry": 0.26, "Vzz_axis": "at 76° to the line to its nearest atom, an H", "isotope": "35Cl", "quadrupole_coupling_size_MHz": 13.6, "highest_NQR_line_MHz": 6.9}, "Cl2": {"Vzz_1e21_V_per_m2": -5.74, "asymmetry": 0.42, "Vzz_axis": "at 88° to its shortest bond (to Cd)", "isotope": "35Cl", "quadrupole_coupling_size_MHz": 11.3, "highest_NQR_line_MHz": 5.83}}}, "structure": {"cell": {"a": 7.208, "b": 9.765, "c": 10.818, "alpha": 81.65, "beta": 81.91, "gamma": 77.16}, "sites": [["Cd", "1a", 0, 0, 0], ["Cd", "1d", 0.5, 0, 0], ["C", "2i", 0.0213, 0.313, 0.8537], ["C", "2i", 0.0977, 0.5392, 0.7306], ["C", "2i", 0.1136, 0.1672, 0.7174], ["C", "2i", 0.1469, 0.2998, 0.6583], ["C", "2i", 0.1663, 0.0568, 0.6467], ["C", "2i", 0.2707, 0.2178, 0.4772], ["C", "2i", 0.3018, 0.5583, 0.7263], ["C", "2i", 0.3841, 0.5227, 0.8491], ["O", "2i", 0.1561, 0.7985, 0.5184], ["O", "2i", 0.2894, 0.6749, 0.3657], ["O", "2i", 0.2905, 0.4965, 0.9505], ["O", "2i", 0.3808, 0.868, 0.3849], ["O", "2i", 0.4318, 0.4756, 0.1621], ["O", "2i", 0.4669, 0.194, 0.8457], ["N", "2i", 0.0334, 0.1801, 0.8398], ["N", "2i", 0.0858, 0.3905, 0.7472], ["N", "2i", 0.2215, 0.3293, 0.5417], ["N", "2i", 0.2462, 0.0855, 0.5282], ["N", "2i", 0.2733, 0.7773, 0.4238], ["N", "2i", 0.3531, 0.2322, 0.3586], ["H", "2i", 0.0325, 0.6404, 0.0602], ["H", "2i", 0.0046, 0.5897, 0.8069], ["H", "2i", 0.0442, 0.5868, 0.6415], ["H", "2i", 0.1497, 0.9493, 0.6764], ["H", "2i", 0.2909, 0.0023, 0.4729], ["H", "2i", 0.3046, 0.6698, 0.6958], ["H", "2i", 0.3535, 0.3317, 0.3167], ["H", "2i", 0.5551, 0.2448, 0.8689], ["H", "2i", 0.3517, 0.1604, 0.3], ["H", "2i", 0.3985, 0.4985, 0.6564], ["H", "2i", 0.3843, 0.4836, 0.077], ["H", "2i", 0.5226, 0.1691, 0.7608], ["Cl", "2i", 0.1866, 0.1143, 0.1359], ["Cl", "2i", 0.3202, 0.8449, 0.905]], "relaxed_in": "r²SCAN+rVV10", "starting_structure": "a measured one from the Crystallography Open Database"}, "ground_state": {"method": "r²SCAN+rVV10", "program": "dft", "energy_above_hull_meV_per_atom": 246, "magnetic_order": "none"}, "notes_on_the_results": {"notes": ["By Löwdin's projections, Cl1's p orbital along the axis of Vzz holds 1.97 electrons, and the two across it 1.87 each on average; Cl2's p orbital along the axis of Vzz holds 1.95 electrons, and the two across it 1.88 each on average. These counts move charge from anions to cations, so they compare only between sites with like neighbours, and to about 0.03 electron. In our tests an imbalance of under 0.2 electron followed the gradient poorly.", "Where the asymmetry is near 1, Vzz's sign and axis say little."]}, "run_times": {"this_property": ["r²SCAN+rVV10 single point with electric field gradients (70 atoms, 60 k-points): 42 s on 16 vCPUs (AMD EPYC).", "r²SCAN+rVV10 single point (70 atoms, 60 k-points): 71 s on 16 vCPUs (AMD EPYC).", "Together these used 30 vCPU-minutes."]}}